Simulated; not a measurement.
{"material": "amorphous SiO₂/largely crystalline HfO₂ with an oxide layer of 75% B and 25% In", "family": "dipole layers between amorphous silica and largely crystalline hafnia", "design": {"dopant": "B", "codopant": "In", "share": 25}, "added_cations_1e14_per_cm2": {"B": 5.44, "In": 1.81}, "method": "Learned potentials made this structure. NEP89 quenched the two films, and PET-MAD relaxed them, and then, with every mass set to 25 u, melted the middle of the stack at 5000 K, held it at 3200 K for 4.5 ps, cooled it to 1400 K in 9 ps and then to 100 K, and relaxed it. r²SCAN at 500 eV (PAW, Γ point, dipole correction) then relaxed it for up to 12 steps, towards 0.12 eV/Å. Atoms tagged 0 stayed where the potentials put them, and those tagged 2 moved as one body. The undoped stacks' and crystalline oxides' values were calculated beforehand in the DFT code, with the same PAW files. A threshold shift is the vacuum step of a blank, which is the same stack with a layer of HfO₂, less this stack's.", "check_against_measurements": "This method missed its check: for six elements, differences between mean shifts were 0.32 V off, where 0.25 was allowed and predicting no change gives 0.44. That supports a large change's direction, and not its size. The other quantities are unchecked. No measured shift was compared for B. No measured shift was compared for In.", "limits": "There is no silicon channel, gate metal or fixed charge, and the layer was put at the interface by hand. The potentials have no explicit long-range electrostatics. PET-MAD's energies favour large dipoles more than r²SCAN's do, so it probably exaggerates differences between layers. The slab's free faces can set its gap. The melt's height is fixed by an assumed volume for each oxide, which the added thickness mostly repeats.", "note": "This is one small glass. Its step scatters from glass to glass by 0.6 to 1.2 V, depending on the layer, so only the mean of many is a prediction. A state's shares are as the DFT code divides it among the atoms, and another division would give other shares.", "zero_of_the_shifts": "The blank only adds HfO₂ to HfO₂, which should shift nothing, yet its vacuum step lies 0.26 ± 0.05 V from that of the stack with no layer, for an unknown cause. So the zero of these shifts is unsure by about that much, and those from the blank were mostly more negative than the measured ones. This layer's mean shift is negative from the blank and positive from the stack with no layer, so the calculation doesn't show which way it moves a threshold.", "threshold_shift_of_all_cells_V": {"mean": -0.153, "standard_error": 0.076, "cells": 126, "mean_from_the_stack_with_no_layer": 0.111}, "r2SCAN": {"vacuum_step_hafnia_less_silica_eV": 0.377, "slab_gap_eV": 0.866, "highest_filled_state_shares": {"Si": 0.0, "O": 0.94, "Hf": 0.04, "B": 0.0, "In": 0.03}, "lowest_empty_state_shares": {"Si": 0.05, "O": 0.51, "Hf": 0.0, "B": 0.0, "In": 0.44}, "threshold_shift_V": -2.352, "largest_force_left_eV_per_angstrom": 0.091, "dopants": {"B": {"effective_coordination_number": 2.93, "oxygen_bond_angstrom": 1.37, "share_of_its_oxygens_on_Si": 0.27, "share_of_its_oxygens_on_Hf": 0.6}, "In": {"effective_coordination_number": 3.7, "oxygen_bond_angstrom": 2.085, "share_of_its_oxygens_on_Si": 0.56, "share_of_its_oxygens_on_Hf": 0.67}}, "Si_O_Si_bridges": 42, "oxygens_on_one_Si": 12, "O_O_bonds": 0}, "structure_from_the_learned_potentials": {"cell_angstrom": [10.5, 10.5, 29.0], "elements": "Si Si O O O Si O Si Si O O Si O O Si O O O O O O Si O O Si Si Si Si O O O Si O O O O Si O Si O O O O O Si O O O Si O O Si O Si O O Si O O O Si O Si O O O O O Si O Si O O O O Hf O Hf O Hf O O Hf O Hf Hf O O Hf O O O Hf O Hf O Hf O O O Hf O Hf O Hf Hf O Hf O O O O O O O O O O O O Hf O O O O Hf Hf O O Hf O O O Hf Hf Hf O Hf O O Hf O O O O O B O In In O O O B O O B B O B O O B O", "tags": "01101100010001111011011010111101100111011111110010010011101000001100010021211111222212222112121221111122111221211121212122121212122221222111221111111111111111111111", "positions_angstrom": [[5.265, 9.789, 6.349], [7.502, 5.793, 9.487], [1.044, 5.851, 13.772], [4.364, 3.748, 6.754], [8.63, 5.251, 10.526], [1.904, 4.463, 14.151], [2.082, 4.79, 7.404], [4.171, 7.804, 8.362], [0.012, 1.104, 7.076], [3.268, 9.598, 11.985], [4.382, 6.175, 8.081], [0.307, 8.926, 6.084], [2.952, 1.602, 7.559], [1.316, 10.078, 13.997], [9.73, 8.787, 11.374], [8.856, 3.481, 13.792], [7.152, 1.315, 12.631], [5.263, 8.869, 7.726], [9.844, 3.115, 11.31], [8.472, 9.687, 11.927], [6.665, 4.502, 8.874], [3.624, 8.115, 11.487], [1.758, 2.918, 9.323], [0.81, 10.486, 6.187], [0.904, 0.299, 12.677], [8.231, 9.89, 6.321], [0.961, 6.535, 12.29], [6.076, 6.595, 12.205], [5.303, 3.181, 13.455], [0.43, 9.898, 11.385], [0.596, 0.721, 8.574], [8.413, 3.001, 15.326], [1.743, 4.478, 15.737], [3.448, 6.298, 5.713], [4.139, 8.991, 5.423], [7.08, 3.775, 15.836], [3.299, 0.592, 11.435], [7.902, 2.027, 9.3], [2.056, 1.378, 8.892], [5.188, 5.228, 12.271], [9.392, 8.294, 9.89], [9.994, 1.233, 12.918], [6.633, 6.654, 10.593], [4.685, 1.296, 11.721], [10.043, 4.54, 10.447], [2.029, 1.323, 12.127], [1.498, 8.148, 5.293], [10.365, 4.466, 8.88], [10.071, 2.897, 12.937], [6.758, 9.815, 5.662], [2.825, 8.132, 7.504], [6.582, 2.99, 9.449], [8.307, 6.558, 8.173], [2.994, 7.885, 5.896], [3.896, 8.06, 9.906], [2.976, 0.521, 9.863], [5.857, 2.234, 12.287], [8.932, 0.849, 6.712], [2.354, 7.197, 11.887], [9.318, 9.075, 5.395], [3.603, 5.219, 6.974], [0.397, 2.699, 6.965], [4.455, 2.186, 7.36], [5.073, 0.924, 6.523], [6.369, 3.124, 11.045], [0.688, 5.334, 11.241], [5.297, 2.321, 8.759], [10.45, 8.149, 7.502], [1.056, 3.74, 8.074], [4.974, 7.791, 12.252], [9.045, 8.014, 8.332], [8.076, 9.159, 7.754], [2.093, 5.702, 23.647], [2.131, 10.101, 20.068], [9.089, 5.702, 23.644], [0.645, 9.407, 15.802], [4.706, 8.685, 15.84], [4.036, 5.744, 19.453], [8.564, 6.911, 19.558], [7.162, 8.364, 19.18], [9.082, 2.893, 23.703], [2.088, 0.452, 23.653], [0.34, 1.744, 23.281], [0.344, 0.49, 21.698], [8.034, 10.386, 14.048], [9.095, 9.581, 22.184], [9.094, 0.453, 23.655], [0.339, 3.216, 21.895], [3.841, 6.992, 23.28], [4.126, 9.356, 18.064], [5.869, 6.861, 19.579], [5.59, 8.142, 23.707], [7.28, 5.291, 19.53], [5.586, 0.452, 23.64], [0.175, 6.377, 19.65], [7.348, 0.485, 21.697], [2.092, 4.33, 22.176], [9.471, 1.57, 19.232], [1.217, 3.054, 18.268], [3.43, 1.554, 18.168], [6.813, 6.978, 15.689], [6.922, 5.558, 17.43], [9.086, 4.327, 22.178], [7.327, 5.738, 21.697], [9.825, 3.334, 18.378], [10.483, 5.824, 16.011], [3.805, 6.738, 17.703], [5.584, 4.332, 22.18], [2.093, 2.894, 23.704], [9.199, 4.443, 20.057], [2.091, 8.144, 23.705], [10.356, 5.428, 17.922], [2.817, 10.029, 16.159], [2.081, 5.421, 19.868], [7.345, 8.462, 21.895], [2.851, 1.84, 15.443], [5.586, 5.7, 23.658], [5.023, 5.959, 15.748], [3.829, 0.483, 21.692], [7.125, 8.271, 17.221], [5.591, 9.573, 22.176], [5.583, 2.892, 23.704], [0.501, 8.169, 19.098], [3.842, 8.458, 21.887], [5.765, 9.569, 20.097], [3.836, 1.743, 23.273], [2.776, 2.998, 17.14], [3.838, 3.206, 21.879], [7.62, 3.535, 18.203], [7.34, 6.991, 23.281], [0.344, 8.462, 21.885], [0.345, 5.739, 21.692], [7.333, 3.212, 21.885], [0.251, 10.153, 19.321], [0.344, 6.996, 23.275], [2.092, 9.58, 22.178], [3.845, 5.735, 21.696], [4.108, 0.29, 19.494], [8.687, 6.282, 15.546], [6.443, 9.334, 14.498], [7.336, 1.746, 23.276], [9.096, 8.142, 23.707], [5.5, 4.429, 20.076], [5.656, 1.582, 19.432], [4.563, 0.315, 14.742], [8.768, 9.659, 19.942], [4.645, 4.354, 13.136], [0.279, 10.443, 17.396], [7.535, 1.179, 19.714], [8.468, 1.122, 10.986], [1.003, 3.315, 13.454], [9.633, 3.467, 16.282], [9.388, 9.34, 14.863], [3.859, 9.258, 16.799], [3.356, 4.514, 13.545], [0.898, 7.524, 16.116], [5.208, 9.62, 14.982], [3.368, 0.616, 15.411], [8.157, 1.419, 15.26], [7.154, 4.253, 17.119], [4.123, 4.494, 17.537], [6.95, 6.756, 13.522], [4.308, 5.78, 16.881], [10.203, 7.552, 12.291]]}, "structure_after_r2SCAN": {"cell_angstrom": [10.5, 10.5, 29.0], "elements": "Si Si O O O Si O Si Si O O Si O O Si O O O O O O Si O O Si Si Si Si O O O Si O O O O Si O Si O O O O O Si O O O Si O O Si O Si O O Si O O O Si O Si O O O O O Si O Si O O O O Hf O Hf O Hf O O Hf O Hf Hf O O Hf O O O Hf O Hf O Hf O O O Hf O Hf O Hf Hf O Hf O O O O O O O O O O O O Hf O O O O Hf Hf O O Hf O O O Hf Hf Hf O Hf O O Hf O O O O O B O In In O O O B O O B B O B O O B O", "tags": "01101100010001111011011010111101100111011111110010010011101000001100010021211111222212222112121221111122111221211121212122121212122221222111221111111111111111111111", "positions_angstrom": [[5.265, 9.789, 6.349], [7.503, 5.792, 9.481], [1.066, 5.851, 13.737], [4.364, 3.748, 6.754], [8.617, 5.228, 10.52], [1.96, 4.48, 14.104], [2.082, 4.79, 7.404], [4.171, 7.804, 8.362], [0.012, 1.104, 7.076], [3.303, 9.588, 11.959], [4.382, 6.175, 8.081], [0.307, 8.926, 6.084], [2.952, 1.602, 7.559], [1.375, 10.051, 13.95], [9.755, 8.809, 11.357], [8.905, 3.474, 13.755], [7.182, 1.334, 12.635], [5.263, 8.869, 7.726], [9.874, 3.11, 11.289], [8.504, 9.713, 11.906], [6.665, 4.502, 8.874], [3.651, 8.1, 11.488], [1.766, 2.919, 9.313], [0.81, 10.486, 6.187], [0.947, 0.292, 12.652], [8.231, 9.89, 6.321], [0.974, 6.548, 12.27], [6.146, 6.616, 12.192], [5.285, 3.168, 13.441], [0.464, 9.908, 11.348], [0.596, 0.721, 8.574], [8.489, 3.005, 15.305], [1.819, 4.474, 15.683], [3.448, 6.298, 5.713], [4.139, 8.991, 5.423], [7.154, 3.778, 15.796], [3.337, 0.581, 11.418], [7.912, 2.037, 9.303], [2.056, 1.378, 8.892], [5.312, 5.224, 12.28], [9.401, 8.298, 9.879], [10.048, 1.233, 12.902], [6.65, 6.684, 10.555], [4.734, 1.263, 11.688], [10.041, 4.543, 10.448], [2.067, 1.319, 12.093], [1.498, 8.148, 5.293], [10.365, 4.466, 8.88], [10.129, 2.895, 12.92], [6.758, 9.815, 5.662], [2.825, 8.132, 7.504], [6.589, 2.99, 9.452], [8.307, 6.558, 8.173], [2.994, 7.885, 5.896], [3.914, 8.06, 9.898], [2.994, 0.523, 9.844], [5.871, 2.226, 12.291], [8.932, 0.849, 6.712], [2.373, 7.192, 11.854], [9.318, 9.075, 5.395], [3.603, 5.219, 6.974], [0.397, 2.699, 6.965], [4.455, 2.186, 7.36], [5.073, 0.924, 6.523], [6.359, 3.122, 11.038], [0.684, 5.363, 11.207], [5.297, 2.321, 8.759], [10.45, 8.149, 7.502], [1.056, 3.74, 8.074], [4.995, 7.766, 12.246], [9.045, 8.014, 8.332], [8.076, 9.159, 7.754], [2.177, 5.729, 23.592], [2.217, 10.128, 20.0], [9.173, 5.729, 23.589], [0.732, 9.4, 15.789], [4.783, 8.667, 15.801], [4.134, 5.759, 19.38], [8.643, 6.928, 19.493], [7.253, 8.372, 19.13], [9.166, 2.919, 23.648], [2.172, 0.478, 23.598], [0.424, 1.77, 23.226], [0.428, 0.517, 21.643], [8.116, 10.385, 14.048], [9.18, 9.608, 22.129], [9.178, 0.48, 23.6], [0.423, 3.243, 21.84], [3.925, 7.018, 23.224], [4.179, 9.327, 18.025], [5.954, 6.888, 19.518], [5.674, 8.168, 23.652], [7.37, 5.305, 19.496], [5.67, 0.478, 23.585], [0.266, 6.404, 19.605], [7.433, 0.511, 21.642], [2.176, 4.356, 22.121], [9.546, 1.582, 19.188], [1.299, 3.024, 18.206], [3.523, 1.514, 18.053], [6.896, 6.981, 15.665], [6.965, 5.574, 17.38], [9.17, 4.354, 22.123], [7.411, 5.765, 21.642], [9.915, 3.34, 18.346], [10.556, 5.814, 15.983], [3.924, 6.71, 17.601], [5.668, 4.358, 22.125], [2.177, 2.92, 23.649], [9.294, 4.465, 20.004], [2.175, 8.171, 23.65], [10.446, 5.432, 17.884], [2.876, 9.99, 16.114], [2.172, 5.473, 19.784], [7.429, 8.489, 21.84], [2.85, 1.794, 15.369], [5.67, 5.726, 23.603], [5.119, 5.921, 15.638], [3.913, 0.509, 21.637], [7.227, 8.287, 17.164], [5.676, 9.6, 22.121], [5.668, 2.919, 23.649], [0.57, 8.198, 19.043], [3.926, 8.485, 21.832], [5.866, 9.602, 20.033], [3.92, 1.769, 23.218], [2.852, 2.963, 17.068], [3.922, 3.233, 21.824], [7.725, 3.567, 18.143], [7.424, 7.018, 23.226], [0.428, 8.489, 21.83], [0.429, 5.766, 21.637], [7.418, 3.239, 21.83], [0.339, 10.178, 19.279], [0.428, 7.022, 23.22], [2.177, 9.606, 22.123], [3.929, 5.762, 21.641], [4.198, 0.291, 19.43], [8.761, 6.269, 15.508], [6.515, 9.35, 14.47], [7.42, 1.772, 23.22], [9.18, 8.168, 23.652], [5.58, 4.449, 20.001], [5.742, 1.591, 19.284], [4.621, 0.306, 14.724], [8.843, 9.676, 19.881], [4.693, 4.375, 13.117], [0.344, 10.465, 17.344], [7.602, 1.149, 19.649], [8.484, 1.151, 11.004], [1.067, 3.333, 13.389], [9.727, 3.473, 16.228], [9.47, 9.341, 14.83], [3.922, 9.22, 16.76], [3.388, 4.582, 13.449], [0.963, 7.516, 16.075], [5.28, 9.618, 14.961], [3.413, 0.587, 15.374], [8.236, 1.421, 15.249], [7.22, 4.272, 17.075], [4.203, 4.462, 17.43], [7.071, 6.829, 13.454], [4.41, 5.738, 16.785], [10.231, 7.576, 12.268]]}, "run_times": ["melt and quench of 2 cells with the learned potential PET-MAD, 64 runs (164 atoms): 2,029 to 5,369 s each on 4 vCPUs (AMD EPYC, Intel Xeon).", "r²SCAN relaxation, 127 runs (164 atoms): 110 to 740 s each on 16 vCPUs (AMD EPYC, Intel Xeon).", "HSE06 single point, 4 runs (164 atoms): 589 to 679 s each on 16 vCPUs (AMD EPYC)."]}